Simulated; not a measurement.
{"formula": "Ba3Ga3TaSi2O14", "space_group": "P321", "property": "infrared spectrum", "method": {"name": "r²SCAN, from the harmonic vibrations at Γ and the Born charges", "program": "dft", "known_error": "In our tests of r²SCAN on 200 measured infrared and Raman lines of 41 crystals, half of the frequencies were within 1.6% and nine in ten within 7%, soft ones worst, but no intensity was compared with a measurement."}, "notes": ["By symmetry, the optical modes are 10A1, seen in Raman spectra alone; 12A2, seen in infrared spectra alone; and 22E, seen in both Raman and infrared spectra.", "Only a few kinds of bond are examined in naming a mode's motion, so it may also stretch others.", "The lines are at their harmonic, transverse frequencies. Stability away from Γ wasn't calculated. Intensities are areas, averaged over directions and for a mole of the formula as it's written. A relative one has the largest as 100, and is null where symmetry forbids the line. Brackets give the direction of the field that is absorbed. Only the main shares of the kinetic energy are given.", "The values leave out spin–orbit coupling.", "The remaining notes are on the crystal's structure and ground state.", "In a wide-gap oxide of Ti, V, Nb, Ta, Mo or W, the gap in r²SCAN is typically 0 to 15% below the measured edge of absorption, by our tests."], "caution": "Some of these results are doubtful; see the notes after them.", "structure": {"cell": {"a": 8.538, "c": 5.195}, "sites": [["Ba", "3e", 0.4311, 0, 0], ["Ga", "3f", 0.7441, 0, 0.5], ["Ta", "1a", 0, 0, 0], ["Si", "2d", "1/3", "2/3", 0.4808], ["O", "2d", "1/3", "2/3", 0.7878], ["O", "6g", 0.1074, 0.2171, 0.7741], ["O", "6g", 0.176, 0.7014, 0.3553]], "relaxed_in": "r²SCAN", "starting_structure": "a measured one from the Crystallography Open Database"}, "values": {"infrared_active_lines": 34, "strongest_line_cm-1": 870, "its_intensity_km_per_mol": 2255, "total_intensity_km_per_mol": 17315, "highest_polar_longitudinal_frequency_cm-1": 1028, "lines": [{"frequency_cm-1": 81, "symmetry": "A2 (∥ c)", "relative_intensity": 6, "raman_active": false, "kinetic_energy": "O 43%, Ba 38%"}, {"frequency_cm-1": 86, "symmetry": "A2 (∥ c)", "relative_intensity": 0, "raman_active": false, "kinetic_energy": "O 57%, Ta 23%"}, {"frequency_cm-1": 87, "symmetry": "E (⊥ c)", "relative_intensity": 0, "raman_active": true, "kinetic_energy": "Ba 77%"}, {"frequency_cm-1": 94, "symmetry": "E (⊥ c)", "relative_intensity": 0, "raman_active": true, "kinetic_energy": "Ba 97%"}, {"frequency_cm-1": 97, "symmetry": "A1", "relative_intensity": null, "raman_active": true, "kinetic_energy": "Ba 93%"}, {"frequency_cm-1": 108, "symmetry": "E (⊥ c)", "relative_intensity": 9, "raman_active": true, "kinetic_energy": "O 39%, Ga 37%, Ba 20%"}, {"frequency_cm-1": 127, "symmetry": "A2 (∥ c)", "relative_intensity": 1, "raman_active": false, "kinetic_energy": "Ba 81%"}, {"frequency_cm-1": 129, "symmetry": "E (⊥ c)", "relative_intensity": 9, "raman_active": true, "kinetic_energy": "Ba 43%, Ga 25%, O 20%"}, {"frequency_cm-1": 145, "symmetry": "E (⊥ c)", "relative_intensity": 0, "raman_active": true, "kinetic_energy": "O 34%, Ta 32%, Ga 21%"}, {"frequency_cm-1": 151, "symmetry": "A2 (∥ c)", "relative_intensity": 12, "raman_active": false, "kinetic_energy": "O 64%, Ga 16%"}, {"frequency_cm-1": 176, "symmetry": "E (⊥ c)", "relative_intensity": 31, "raman_active": true, "kinetic_energy": "O 46%, Ga 41%"}, {"frequency_cm-1": 190, "symmetry": "A1", "relative_intensity": null, "raman_active": true, "kinetic_energy": "O 48%, Ga 46%"}, {"frequency_cm-1": 196, "symmetry": "E (⊥ c)", "relative_intensity": 22, "raman_active": true, "kinetic_energy": "O 74%"}, {"frequency_cm-1": 202, "symmetry": "A1", "relative_intensity": null, "raman_active": true, "kinetic_energy": "O 68%, Si 29%", "motion": "shifts SiO₄ groups"}, {"frequency_cm-1": 226, "symmetry": "A2 (∥ c)", "relative_intensity": 35, "raman_active": false, "kinetic_energy": "O 60%, Si 16%"}, {"frequency_cm-1": 226, "symmetry": "E (⊥ c)", "relative_intensity": 1, "raman_active": true, "kinetic_energy": "O 63%, Ga 28%"}, {"frequency_cm-1": 230, "symmetry": "A1", "relative_intensity": null, "raman_active": true, "kinetic_energy": "O 82%"}, {"frequency_cm-1": 240, "symmetry": "A2 (∥ c)", "relative_intensity": 4, "raman_active": false, "kinetic_energy": "Ga 60%, O 28%"}, {"frequency_cm-1": 250, "symmetry": "E (⊥ c)", "relative_intensity": 0, "raman_active": true, "kinetic_energy": "O 52%, Ga 38%"}, {"frequency_cm-1": 278, "symmetry": "A2 (∥ c)", "relative_intensity": 0, "raman_active": false, "kinetic_energy": "Ga 43%, Ta 25%, O 24%"}, {"frequency_cm-1": 288, "symmetry": "E (⊥ c)", "relative_intensity": 22, "raman_active": true, "kinetic_energy": "O 89%"}, {"frequency_cm-1": 302, "symmetry": "E (⊥ c)", "relative_intensity": 16, "raman_active": true, "kinetic_energy": "O 77%"}, {"frequency_cm-1": 318, "symmetry": "E (⊥ c)", "relative_intensity": 15, "raman_active": true, "kinetic_energy": "O 85%"}, {"frequency_cm-1": 330, "symmetry": "A1", "relative_intensity": null, "raman_active": true, "kinetic_energy": "O 68%, Ga 29%"}, {"frequency_cm-1": 407, "symmetry": "E (⊥ c)", "relative_intensity": 34, "raman_active": true, "kinetic_energy": "O 97%"}, {"frequency_cm-1": 424, "symmetry": "E (⊥ c)", "relative_intensity": 69, "raman_active": true, "kinetic_energy": "O 89%"}, {"frequency_cm-1": 458, "symmetry": "E (⊥ c)", "relative_intensity": 0, "raman_active": true, "kinetic_energy": "O 93%", "motion": "bends SiO₄ groups"}, {"frequency_cm-1": 473, "symmetry": "A2 (∥ c)", "relative_intensity": 2, "raman_active": false, "kinetic_energy": "O 83%"}, {"frequency_cm-1": 485, "symmetry": "E (⊥ c)", "relative_intensity": 24, "raman_active": true, "kinetic_energy": "O 78%"}, {"frequency_cm-1": 509, "symmetry": "A1", "relative_intensity": null, "raman_active": true, "kinetic_energy": "O 99%"}, {"frequency_cm-1": 523, "symmetry": "E (⊥ c)", "relative_intensity": 4, "raman_active": true, "kinetic_energy": "O 54%, Si 37%", "motion": "bends SiO₄ groups"}, {"frequency_cm-1": 562, "symmetry": "E (⊥ c)", "relative_intensity": 4, "raman_active": true, "kinetic_energy": "O 65%, Si 23%", "motion": "bends SiO₄ groups"}, {"frequency_cm-1": 573, "symmetry": "A2 (∥ c)", "relative_intensity": 73, "raman_active": false, "kinetic_energy": "O 74%, Si 17%", "motion": "bends SiO₄ groups"}, {"frequency_cm-1": 577, "symmetry": "A1", "relative_intensity": null, "raman_active": true, "kinetic_energy": "O 77%, Si 20%", "motion": "bends SiO₄ groups"}, {"frequency_cm-1": 627, "symmetry": "A2 (∥ c)", "relative_intensity": 80, "raman_active": false, "kinetic_energy": "O 88%", "motion": "stretches Ga–O"}, {"frequency_cm-1": 672, "symmetry": "E (⊥ c)", "relative_intensity": 84, "raman_active": true, "kinetic_energy": "O 94%", "motion": "stretches Ga–O"}, {"frequency_cm-1": 692, "symmetry": "E (⊥ c)", "relative_intensity": 9, "raman_active": true, "kinetic_energy": "O 91%", "motion": "stretches Ga–O"}, {"frequency_cm-1": 819, "symmetry": "A1", "relative_intensity": null, "raman_active": true, "kinetic_energy": "O 98%", "motion": "stretches Ga–O"}, {"frequency_cm-1": 870, "symmetry": "E (⊥ c)", "relative_intensity": 100, "raman_active": true, "kinetic_energy": "O 64%, Si 36%", "motion": "stretches Si–O antisymmetrically"}, {"frequency_cm-1": 889, "symmetry": "A2 (∥ c)", "relative_intensity": 2, "raman_active": false, "kinetic_energy": "O 98%", "motion": "stretches Si–O symmetrically"}, {"frequency_cm-1": 894, "symmetry": "A1", "relative_intensity": null, "raman_active": true, "kinetic_energy": "O 99%", "motion": "stretches Si–O symmetrically"}, {"frequency_cm-1": 929, "symmetry": "E (⊥ c)", "relative_intensity": 37, "raman_active": true, "kinetic_energy": "O 68%, Si 32%", "motion": "stretches Si–O antisymmetrically"}, {"frequency_cm-1": 986, "symmetry": "A2 (∥ c)", "relative_intensity": 59, "raman_active": false, "kinetic_energy": "O 56%, Si 44%", "motion": "stretches Si–O antisymmetrically"}, {"frequency_cm-1": 998, "symmetry": "A1", "relative_intensity": null, "raman_active": true, "kinetic_energy": "O 57%, Si 43%", "motion": "stretches Si–O antisymmetrically"}]}, "ground_state": {"method": "r²SCAN", "program": "dft", "energy_above_hull_meV_per_atom": 0, "magnetic_order": "none"}, "notes_on_the_results": {"notes": ["The second strongest line, at 672 cm⁻¹, is 84% as strong as the strongest, so a small error could make them change places.", "The Born charges, as means over directions and each element's atoms, are 2.71 for Ba, 3.02 for Ga, 6.13 for Ta, 3.16 for Si and −2.12 for O. A line's dipole needn't follow from the mean Born charges, since their principal values run from −3.62 to −1.29 for O."]}, "run_times": {"this_property": ["r²SCAN DFPT Γ-point phonons, permittivity and Born charges with their ground state (23 atoms, 36 k-points, further k-points of its own for the field's response): 76 s on 16 vCPUs (AMD EPYC)."]}}